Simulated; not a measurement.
{"formula": "Ag6AuZn5", "space_group": "Immm", "property": "Bader charges", "method": {"name": "r²SCAN, with Bader's analysis of the density", "program": "our DFT code", "known_error": "In our tests on over 100 crystals, our DFT code's and VASP's mean charges of an element differed by 0.01 e in the median, and by about 0.3 e at most, in perchlorates, where our DFT code's match a calculation with all the electrons."}, "notes": ["Sites are numbered by element in the order of the structure's list, and are given only where an element's atoms differ by 0.05 e or more.", "A Bader charge is not an oxidation state: in a salt it's usually smaller, and in an alloy it also counts how the atoms share the space.", "Our own script averages the atoms' charges, and gives any maximum of the density on a bond between two like atoms of a non-metal or metalloid to those atoms.", "Electrons between the atoms, as in an electride, count as an atom's unless the density has a maximum there.", "The values leave out spin–orbit coupling."], "values": {"mean_charges_e": {"Ag": -0.19, "Au": -0.53, "Zn": 0.33}, "charges_of_unlike_sites_e": {"Ag1": -0.15, "Ag2": -0.21, "Zn1": 0.31, "Zn2": 0.39, "Zn3": 0.29}, "mean_basin_volumes_Å3": {"Ag": 17.4, "Au": 20.2, "Zn": 13.2}}, "structure": {"cell": {"a": 4.205, "b": 7.226, "c": 12.523}, "sites": [["Ag", "4g", 0, 0.2726, 0], ["Ag", "8l", 0, 0.2357, 0.33], ["Au", "2b", 0, 0.5, 0.5], ["Zn", "2c", 0.5, 0.5, 0], ["Zn", "4i", 0, 0, 0.1558], ["Zn", "4j", 0.5, 0, 0.3243]], "relaxed_in": "r²SCAN", "starting_structure": "a calculated one from the Alexandria database"}, "ground_state": {"method": "r²SCAN", "program": "our DFT code", "energy_above_hull_meV_per_atom": 34, "magnetic_order": "none"}, "run_times": {"this_property": ["Our DFT code, r²SCAN single point with Bader charges (12 atoms, 480 k-points): 23 s on 16 vCPUs (Intel Xeon)."]}}